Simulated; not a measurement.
{"formula": "La2Pt4CuGe3", "space_group": "P-4m2", "property": "electric field gradients and quadrupole couplings", "method": {"name": "r²SCAN", "program": "our DFT code", "known_error": "In our tests on 74 crystals, 83 quadrupole couplings of various elements lay typically 10% from the measured ones, and within 25% four times in five, though small ones can be far off."}, "notes": ["The gradients are for atoms at rest. Vzz is the tensor's principal value of largest size. A coupling is the size of eQVzz/h, for the isotope's tabulated quadrupole moment Q (Stone, IAEA, INDC(NDS)-0833, 2021). A site's number counts its element's sites in the structure's order. The gradients are calculated with harder PAW data than usual, which can change the gradients at elements other than Pt by about a tenth.", "Spin–orbit coupling is left out, which can move the gradients at and beside Pt. In our tests it moved some heavy elements' by next to nothing, and Bi's in Bi₂Se₃ by over half."], "caution": "Some of these results are doubtful; see the notes after them.", "values": {"sites": {"La": {"Vzz_1e21_V_per_m2": -2.62, "asymmetry": 0.1, "isotope": "139La", "quadrupole_coupling_size_MHz": 13.0, "highest_NQR_line_MHz": 2.79}, "Cu": {"Vzz_1e21_V_per_m2": 2.66, "asymmetry": 0.0, "isotope": "63Cu", "quadrupole_coupling_size_MHz": 14.1, "highest_NQR_line_MHz": 7.06}, "Ge1": {"Vzz_1e21_V_per_m2": -1.59, "asymmetry": 0.0, "isotope": "73Ge", "quadrupole_coupling_size_MHz": 7.54, "highest_NQR_line_MHz": 1.26}, "Ge2": {"Vzz_1e21_V_per_m2": -2.14, "asymmetry": 0.35, "isotope": "73Ge", "quadrupole_coupling_size_MHz": 10.1, "highest_NQR_line_MHz": 1.67}}}, "structure": {"cell": {"a": 4.368, "c": 10.052}, "sites": [["La", "2g", 0, 0.5, 0.2594], ["Pt", "1a", 0, 0, 0], ["Pt", "1b", 0.5, 0.5, 0], ["Pt", "2g", 0, 0.5, 0.6261], ["Cu", "1c", 0.5, 0.5, 0.5], ["Ge", "1d", 0, 0, 0.5], ["Ge", "2g", 0, 0.5, 0.8704]], "relaxed_in": "r²SCAN", "starting_structure": "a calculated one from the Alexandria database"}, "ground_state": {"method": "r²SCAN", "program": "our DFT code", "energy_above_hull_meV_per_atom": 8, "magnetic_order": "none"}, "notes_on_the_results": {"notes": ["At Pt2, a coarser mesh of k-points changes the gradient by 14%.", "By Löwdin's projections, Pt1's d orbitals hold 9.00 electrons, and dxy + dx²−y² − (dxz + dyz)/2 − dz² is −0.03, with z along the axis of Vzz; Pt2's d orbitals hold 9.00 electrons, and dxy + dx²−y² − (dxz + dyz)/2 − dz² is +0.01, with z along the axis of Vzz; Pt3's d orbitals hold 9.02 electrons, and dxy + dx²−y² − (dxz + dyz)/2 − dz² is −0.08, with z along the axis of Vzz. These counts move charge from anions to cations, so they compare only between sites with like neighbours, and to about 0.03 electron. A positive imbalance makes Vzz more positive, but uneven p orbitals, which aren't counted, often outweigh it.", "The gradient at Pt1, Pt2 and Pt3 is what is left of large parts that cancel. In our repeats of gradients over 0.3 × 10²¹ V/m² that passed our other checks, our DFT code's and VASP's sizes differed by over a quarter at 3 of 36 sites of Pd and 12 of 55 of Pt.", "At La, Cu, Ge1 and Ge2, a coarser mesh of k-points may change the gradient by up to a quarter, or by 0.04 × 10²¹ V/m² where it is small."]}, "run_times": {"this_property": ["Our DFT code, r²SCAN single point with electric field gradients (10 atoms, 2,028 k-points, 800 eV cutoff): 2.3 min on 16 vCPUs (AMD EPYC).", "Our DFT code, r²SCAN single point with electric field gradients (10 atoms, 968 k-points, 800 eV cutoff): 3.1 min on 4 vCPUs (AMD EPYC).", "Our DFT code, r²SCAN single point (10 atoms, 486 k-points): 46 s on 4 vCPUs (AMD EPYC).", "Together these used 52 vCPU-minutes."]}}